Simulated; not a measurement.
{"formula": "Zn2Sn3O8", "space_group": "C2/m", "property": "Mössbauer parameters", "of": {"nucleus": "119Sn"}, "method": {"name": "r²SCAN", "program": "dft", "known_error": "In our tests its isomer shifts missed 27 measured ones by 0.12 mm/s on average, and its splittings were typically a quarter off, and too large for tin(II)."}, "notes": ["The parameters are for atoms at rest. Velocities are for the γ ray of 23.87 keV. The splitting has the sign of eQVzz, for the excited level's tabulated quadrupole moment Q of −132 mb (Stone, IAEA, INDC(NDS)-0833, 2021). A site's number counts its element's sites in the structure's order.", "The isomer shift is against CaSnO₃ or SnO₂, from the density at the nucleus by a straight line that is fitted to the measured shifts of 27 sites. How well it ranks similar crystals hasn't been tested.", "Spin–orbit coupling is left out, which can move the gradients at and beside Sn. In our tests it moved some heavy elements' by next to nothing, and Bi's in Bi₂Se₃ by over half.", "Where the asymmetry is near 1, the signs and Vzz's axis say little.", "The remaining notes are on the crystal's structure and ground state.", "The gap of an oxide of Zn, Cd, In or tetravalent Sn in r²SCAN is often half the real one."], "values": {"sites": {"Sn1": {"isomer_shift_mm_per_s": 0.23, "quadrupole_splitting_mm_per_s": -1.18, "Vzz_1e21_V_per_m2": 13.9, "asymmetry": 0.36, "Vzz_axis": "at 80° to its shortest bond (to O)"}, "Sn2": {"isomer_shift_mm_per_s": 0.24, "quadrupole_splitting_mm_per_s": 0.84, "Vzz_1e21_V_per_m2": -9.07, "asymmetry": 0.84, "Vzz_axis": "at 14° to its shortest bond (to O)"}}, "mean_isomer_shift_mm_per_s": 0.24}, "structure": {"cell": {"a": 10.149, "b": 6.315, "c": 5.4, "beta": 111.95}, "sites": [["Zn", "4i", 0.3298, 0, 0.8698], ["Sn", "2a", 0, 0, 0], ["Sn", "4h", 0, 0.262, 0.5], ["O", "4i", 0.115, 0, 0.7416], ["O", "4i", 0.3823, 0, 0.2626], ["O", "8j", 0.1106, 0.2366, 0.2538]], "relaxed_in": "r²SCAN", "starting_structure": "a calculated one from the Alexandria database"}, "ground_state": {"method": "r²SCAN", "program": "dft", "energy_above_hull_meV_per_atom": 84, "magnetic_order": "none"}, "notes_on_the_results": {"notes": ["By Löwdin's projections, Sn1's valence shell holds 0.84 s and 1.46 p electrons, of which the p orbital along the axis of Vzz holds 0.47 electrons, and the two across it 0.50 each on average; Sn2's valence shell holds 0.84 s and 1.48 p electrons, of which the p orbital along the axis of Vzz holds 0.51 electrons, and the two across it 0.48 each on average. These counts move charge from anions to cations, so they compare only between sites with like neighbours, and to about 0.03 electron. In our tests an imbalance of under 0.2 electron followed the gradient poorly. In a few test crystals an s electron was worth about +3.6 mm/s of shift, and a p electron −0.4."]}, "run_times": {"this_property": ["r²SCAN single point with electric field gradients (13 atoms, 252 k-points): 15 s on 4 vCPUs (AMD EPYC).", "r²SCAN single point (13 atoms, 252 k-points): 20 s on 4 vCPUs (AMD EPYC).", "Together these used 2.3 vCPU-minutes."]}}